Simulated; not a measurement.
{"formula": "Ag2AuAsTe4", "space_group": "P2/m", "property": "Bader charges", "method": {"name": "r²SCAN+rVV10, with Bader's analysis of the density", "program": "our DFT code", "known_error": "In our tests on over 100 crystals, our DFT code's and VASP's mean charges of an element differed by 0.01 e in the median, and by about 0.3 e at most, in perchlorates, where our DFT code's match a calculation with all the electrons."}, "notes": ["Sites are numbered by element in the order of the structure's list, and are given only where an element's atoms differ by 0.05 e or more.", "A Bader charge is not an oxidation state: in a salt it's usually smaller, and in an alloy it also counts how the atoms share the space.", "Our own script averages the atoms' charges, and gives any maximum of the density on a bond between two like atoms of a non-metal or metalloid to those atoms.", "Electrons between the atoms, as in an electride, count as an atom's unless the density has a maximum there.", "The values leave out spin–orbit coupling."], "values": {"mean_charges_e": {"Ag": 0.16, "Au": -0.23, "As": 0.2, "Te": -0.07}, "charges_of_unlike_sites_e": {"Ag1": 0.19, "Ag2": 0.13, "Te1": 0.03, "Te2": -0.17}, "mean_basin_volumes_Å3": {"Ag": 20.6, "Au": 23.2, "As": 20.8, "Te": 29.1}}, "structure": {"cell": {"a": 7.258, "b": 4.078, "c": 7.296, "beta": 110.95}, "sites": [["Ag", "1a", 0, 0, 0], ["Ag", "1e", 0.5, 0.5, 0], ["Au", "1f", 0, 0.5, 0.5], ["As", "1g", 0.5, 0, 0.5], ["Te", "2m", 0.2247, 0, 0.7138], ["Te", "2n", 0.2761, 0.5, 0.227]], "relaxed_in": "r²SCAN+rVV10", "starting_structure": "a calculated one from the Alexandria database"}, "ground_state": {"method": "r²SCAN+rVV10", "program": "our DFT code", "energy_above_hull_meV_per_atom": 39, "magnetic_order": "none"}, "run_times": {"this_property": ["Our DFT code, r²SCAN+rVV10 single point with Bader charges (8 atoms, 432 k-points): 15 s on 16 vCPUs (AMD EPYC)."]}}